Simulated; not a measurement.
{"material": "P-6m2 MoC(10-11) on I4/mmm TiGa₃(001)", "family": "joints between two conductors", "design": {"substrate": "TiGa3", "film": "MoC", "fit": 1}, "method": "One abrupt interface between two stoichiometric slabs in vacuum, at 0 K, with the film strained to the substrate. Indices are on the axes of each space group's standard setting. Each crystal was relaxed beforehand in r²SCAN+rVV10 in VASP. The learned potential PET-MAD ranked its faces and endings, and with D3 chose the arrangement, and but for magnetic metals and some other magnets set the film's thinning and inner displacements and each slab's far face, which DFT holds as they are. r²SCAN+rVV10 in our DFT code (PAW, 480 eV, dipole correction) relaxed up to 6 Å on each side of the interface, and the same atoms of each slab alone, for up to three pairs of endings. The values are those of the pair with the highest work of separation less the cost of its two cuts, which is the potential's less what the bare slabs gain in DFT.", "check_against_measurements": {"summary": "The works were compared with published values for 30 pairs. The 6 pairs of solid elements, whose values rest on estimated surface energies, were 0.27 J/m² off (root mean square), but the 24 of a metal on a carbide, nitride or boride, mostly measured as liquid drops and then raised by 28% (the median by which the solid metals' calculated surface energies exceed their liquids' measured surface tensions), were 1.3 J/m² too high on average, and their differences hardly beat predicting none (1.15 against 1.26 J/m²). The work functions of 41 faces, nearly all of elements, were 0.31 eV off, and 0.11 eV too low on average. Works between other compounds, and the distance, are unchecked. About a fifth of the library was added after this comparison: most of its magnets, ordered alloys and semimetals, every crystal of over 24 atoms, and those with Pr, Nd or a noble gas.", "properties": {"work of separation": {"bar": "missed, with an error in a change of 1.18 J/m², against a bar of 0.45 and 1.44 for predicting no change", "least_change_taken_as_resolved": "1.45 J/m²"}, "contact potential": {"bar": "missed, with an error in a change of 0.41 eV, against a bar of 0.30 and 0.82 for predicting no change", "least_change_taken_as_resolved": "0.45 eV"}}}, "warnings": ["Nothing tests how far the two crystals would react in time, or whether this interface could be grown. Other faces, endings or oxygen contents can give very different values."], "substrate": {"formula": "TiGa3", "space_group": "I4/mmm", "lattice_lengths_A": [3.751, 3.751, 8.709], "face": "(001)", "cells_in_the_ending": 1, "outer_planes_before_relaxing": "TiGa, Ga₂ at 2.2 Å", "on_the_relaxed_bare_face": "each element's outermost atom lies at a depth of 0.0 Å for Ga and 0.3 Å for Ti", "bare_work_function_eV": 4.33}, "film": {"formula": "MoC", "space_group": "P-6m2", "lattice_lengths_A": [2.909, 2.909, 2.82], "face": "(10-11)", "cells_in_the_ending": 1, "outer_planes_before_relaxing": "Mo, C at 0.3 Å, Mo at 1.9 Å, C at 2.2 Å", "on_the_relaxed_bare_face": "each element's outermost atom lies at a depth of 0.0 Å for Mo and 0.2 Å for C", "note": "The lattice lengths are the unstrained crystal's, and the bare levels the strained film's.", "bare_work_function_eV": 4.0}, "fit": "5 cells of MoC(10-11) on 4 of TiGa₃(001), with [10-1-2] along [100], in 56.3 Å² and 118 atoms; the film is strained by +3.2% and −0.8% in the plane and −0.4% along its normal", "values": {"work_of_separation_J_per_m2": 4.04, "shortest_distance_across_A": 2.18, "contact_potential_eV": -0.33}, "standard_errors": {}, "definitions": {"work_of_separation_J_per_m2": "The energy to part the interface into two relaxed slabs, with the film still strained.", "shortest_distance_across_A": "The shortest distance between an atom of the substrate and one of the film.", "contact_potential_eV": "The film's work function less the substrate's, on the bare faces that join."}, "search": ["the learned potential PET-MAD, with D3's dispersion, relaxed 32 placings of 2 pairs of endings, and has a work of separation of 4.41 J/m² for this one", "TiGa₃ ends, before relaxing and in one cell of its face, in TiGa, Ga₂ at 2.2 Å", "MoC ends, before relaxing and in one cell of its face, in Mo, C at 0.3 Å, Mo at 1.9 Å, C at 2.2 Å"], "other_endings": ["in the same DFT with TiGa₃ ending in Ga₂, TiGa at 2.2 Å, which ranks 0.92 J/m² behind: contact potential −0.57 eV and work of separation 3.09 J/m², with a bare work function of 4.57 eV for TiGa₃ and C–Ga nearest across (its joined cell's furthest atom, of Ga, moved 0.39 Å)"], "bonding": "shortest distance across 2.18 Å (C–Ti, the film's atom first); contacts within 1.17 times their covalent radii and 0.7 Å of both atoms' shortest: C–Ti 8.9 per nm² at 2.18–2.35 Å, Mo–Ga 10.7 per nm² at 2.54–2.83 Å, Mo–Ti 14.2 per nm² at 2.64–2.86 Å", "structure": {"cell_A": [[-7.501, 0.0, 0.0], [-3.751, -7.501, 0.0], [0.0, 0.0, 38.4]], "symbols": "Ga Ga Ti Ga Ga Ga Ti Ga Ga Ga Ti Ga Ga Ga Ti Ga Ga Ga Ti Ga Ga Ga Ti Ga Ga Ga Ti Ga Ga Ga Ti Ga Ga Ga Ti Ga Ga Ga Ti Ga Ga Ga Ti Ga Ga Ga Ti Ga C Mo C Mo C Mo C Mo C Mo C Mo C Mo C Mo C Mo C Mo C Mo C Mo C Mo C Mo C Mo C Mo C Mo C Mo C Mo C Mo C Mo C Mo C Mo C Mo C Mo C Mo C Mo C Mo C Mo C Mo C Mo C Mo C Mo C Mo C Mo", "substrate_atoms": 48, "positions_from_the_learned_potential_A": [[-9.38, -7.5, 7.07], [-3.75, -1.87, 7.07], [-3.75, -0.01, 9.31], [-5.62, -1.88, 9.2], [-3.75, -1.87, 11.41], [-9.38, -7.5, 11.41], [-5.62, -1.89, 13.61], [-7.5, -7.5, 13.49], [-9.38, -7.47, 15.7], [-3.7, -1.88, 15.76], [-7.34, -3.75, 18.03], [-5.63, -1.8, 17.45], [-5.63, -7.5, 7.07], [-7.5, -1.87, 7.07], [-7.5, -0.01, 9.31], [-1.87, -1.88, 9.2], [-7.5, -1.87, 11.41], [-5.63, -7.5, 11.41], [-1.88, -1.86, 13.62], [-7.5, -0.0, 13.48], [-1.88, -0.03, 15.7], [-7.57, -1.88, 15.73], [-4.0, -3.75, 18.28], [-1.91, -2.01, 17.8], [-5.63, -3.75, 7.07], [-3.75, -5.62, 7.07], [-3.75, -3.76, 9.31], [-5.62, -5.63, 9.2], [-3.75, -5.62, 11.41], [-5.63, -3.75, 11.41], [-5.62, -5.61, 13.61], [-3.74, -3.75, 13.48], [-5.63, -3.75, 15.7], [-3.7, -5.62, 15.75], [-7.52, -7.45, 18.08], [-5.63, -5.71, 17.45], [-1.88, -3.75, 7.07], [-7.5, -5.62, 7.07], [-7.5, -3.76, 9.31], [-9.37, -5.63, 9.2], [-7.5, -5.62, 11.41], [-1.87, -3.75, 11.41], [-9.38, -5.64, 13.62], [-7.51, -3.75, 13.48], [-9.36, -3.75, 15.7], [-7.57, -5.62, 15.73], [-7.52, -0.05, 18.08], [-9.41, -5.48, 17.8], [-8.49, -5.24, 31.33], [-7.0, -6.74, 31.1], [-6.46, -5.24, 29.53], [-8.6, -5.24, 29.25], [-8.1, -6.74, 27.69], [-6.52, -5.24, 27.37], [-6.04, -6.74, 25.83], [-8.2, -6.74, 25.51], [-7.71, -5.24, 23.97], [-6.12, -6.74, 23.66], [-9.38, -6.74, 22.15], [-7.77, -5.24, 21.77], [-7.27, -6.82, 20.21], [-1.92, -0.76, 20.02], [-4.74, -3.74, 31.33], [-3.25, -5.24, 31.1], [-2.71, -3.74, 29.53], [-4.85, -3.74, 29.25], [-4.35, -5.24, 27.69], [-2.77, -3.74, 27.37], [-9.79, -5.24, 25.83], [-4.44, -5.24, 25.51], [-3.96, -3.74, 23.96], [-9.87, -5.24, 23.66], [-5.63, -5.24, 22.11], [-4.04, -3.74, 21.77], [-3.55, -5.18, 20.19], [-9.42, -6.72, 20.02], [-8.49, -2.24, 31.33], [-7.0, -3.74, 31.1], [-6.46, -2.24, 29.53], [-8.6, -2.24, 29.25], [-8.1, -3.74, 27.69], [-6.52, -2.24, 27.37], [-6.04, -3.74, 25.83], [-8.2, -3.74, 25.51], [-7.71, -2.24, 23.97], [-6.12, -3.74, 23.65], [-1.87, -3.74, 22.12], [-7.77, -2.24, 21.77], [-7.25, -3.74, 20.19], [-5.7, -5.28, 19.94], [-4.74, -0.74, 31.33], [-3.25, -2.24, 31.1], [-2.71, -0.74, 29.53], [-4.85, -0.74, 29.25], [-4.35, -2.24, 27.69], [-2.77, -0.74, 27.37], [-2.29, -2.24, 25.83], [-4.44, -2.24, 25.51], [-3.96, -0.74, 23.97], [-2.36, -2.24, 23.66], [-5.63, -2.24, 22.11], [-4.03, -0.76, 21.78], [-3.55, -2.3, 20.19], [-1.91, -3.74, 19.98], [-4.74, -6.74, 31.33], [-7.0, -0.74, 31.1], [-10.21, -6.74, 29.53], [-4.85, -6.74, 29.25], [-0.6, -0.74, 27.69], [-10.27, -6.74, 27.37], [-6.04, -0.74, 25.83], [-0.69, -0.74, 25.51], [-3.96, -6.74, 23.97], [-6.12, -0.74, 23.66], [-1.87, -0.75, 22.15], [-4.03, -6.72, 21.78], [-7.27, -0.66, 20.21], [-5.7, -2.2, 19.94]], "relaxed_positions_A": [[-9.38, -7.5, 7.07], [-3.75, -1.87, 7.07], [-3.75, -0.01, 9.31], [-5.62, -1.88, 9.2], [-3.75, -1.87, 11.41], [-9.38, -7.5, 11.41], [-5.61, -1.89, 13.62], [-7.5, -7.49, 13.5], [-9.38, -7.47, 15.72], [-3.68, -1.88, 15.76], [-7.34, -3.75, 18.05], [-5.59, -1.8, 17.48], [-5.63, -7.5, 7.07], [-7.5, -1.87, 7.07], [-7.5, -0.01, 9.31], [-1.87, -1.88, 9.2], [-7.5, -1.87, 11.41], [-5.63, -7.5, 11.41], [-1.88, -1.86, 13.63], [-7.5, -0.01, 13.5], [-1.87, -0.02, 15.72], [-7.56, -1.87, 15.75], [-3.97, -3.74, 18.42], [-1.9, -2.02, 17.81], [-5.63, -3.75, 7.07], [-3.75, -5.62, 7.07], [-3.75, -3.76, 9.31], [-5.62, -5.63, 9.2], [-3.75, -5.62, 11.41], [-5.63, -3.75, 11.41], [-5.61, -5.61, 13.62], [-3.74, -3.75, 13.52], [-5.63, -3.75, 15.7], [-3.68, -5.61, 15.76], [-7.48, -7.42, 18.09], [-5.59, -5.68, 17.47], [-1.88, -3.75, 7.07], [-7.5, -5.62, 7.07], [-7.5, -3.76, 9.31], [-9.37, -5.63, 9.2], [-7.5, -5.62, 11.41], [-1.87, -3.75, 11.41], [-9.38, -5.64, 13.63], [-7.51, -3.75, 13.51], [-9.34, -3.75, 15.7], [-7.56, -5.63, 15.76], [-7.48, -0.07, 18.09], [-9.41, -5.47, 17.82], [-8.53, -5.25, 31.38], [-7.04, -6.75, 31.14], [-6.5, -5.25, 29.58], [-8.65, -5.25, 29.29], [-8.14, -6.75, 27.73], [-6.56, -5.25, 27.41], [-6.08, -6.75, 25.88], [-8.24, -6.75, 25.55], [-7.72, -5.25, 24.01], [-6.14, -6.75, 23.69], [-9.37, -6.74, 22.18], [-7.78, -5.26, 21.82], [-7.27, -6.83, 20.23], [-1.91, -0.77, 20.05], [-4.78, -3.75, 31.38], [-3.29, -5.25, 31.14], [-2.75, -3.75, 29.58], [-4.89, -3.75, 29.29], [-4.39, -5.25, 27.73], [-2.81, -3.75, 27.41], [-9.83, -5.25, 25.88], [-4.49, -5.25, 25.55], [-3.98, -3.75, 24.0], [-9.89, -5.25, 23.7], [-5.63, -5.25, 22.14], [-4.04, -3.75, 21.81], [-3.54, -5.18, 20.22], [-9.4, -6.73, 20.05], [-8.53, -2.25, 31.38], [-7.04, -3.75, 31.14], [-6.5, -2.25, 29.58], [-8.65, -2.25, 29.29], [-8.14, -3.75, 27.73], [-6.56, -2.25, 27.41], [-6.08, -3.75, 25.88], [-8.24, -3.75, 25.55], [-7.72, -2.25, 24.01], [-6.14, -3.75, 23.69], [-1.86, -3.75, 22.18], [-7.78, -2.24, 21.82], [-7.23, -3.74, 20.23], [-5.72, -5.3, 19.99], [-4.78, -0.75, 31.38], [-3.29, -2.25, 31.14], [-2.75, -0.75, 29.58], [-4.89, -0.75, 29.29], [-4.39, -2.25, 27.73], [-2.81, -0.75, 27.41], [-2.33, -2.25, 25.88], [-4.49, -2.25, 25.55], [-3.98, -0.75, 24.0], [-2.39, -2.25, 23.7], [-5.63, -2.25, 22.14], [-4.04, -0.77, 21.81], [-3.54, -2.31, 20.23], [-1.89, -3.75, 20.05], [-4.78, -6.75, 31.38], [-7.04, -0.75, 31.14], [-10.25, -6.75, 29.58], [-4.89, -6.75, 29.29], [-0.64, -0.75, 27.73], [-10.31, -6.75, 27.41], [-6.08, -0.75, 25.88], [-0.73, -0.75, 25.55], [-3.98, -6.75, 24.0], [-6.14, -0.74, 23.69], [-1.87, -0.76, 22.18], [-4.04, -6.73, 21.81], [-7.28, -0.66, 20.23], [-5.71, -2.19, 19.99]], "largest_force_eV_per_A": 0.071}, "run_times": ["structure search with the learned potential PET-MAD and D3 (118 atoms): 160 s on 16 vCPUs (AMD EPYC).", "r²SCAN+rVV10 relaxation of a slab in our DFT code, 5 runs (48 to 118 atoms): 72 to 427 s each on 16 vCPUs (Intel Xeon).", "r²SCAN+rVV10 single point of a slab in our DFT code, 5 runs (48 to 118 atoms): 82 to 583 s each on 16 vCPUs (Intel Xeon)."]}